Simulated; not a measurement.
{"formula": "CuSc2NpO8", "space_group": "C2/m", "property": "Mössbauer parameters", "of": {"nucleus": "237Np"}, "method": {"name": "r²SCAN", "program": "dft", "known_error": "In our tests its isomer shifts missed 6 measured ones by 6 mm/s on average, of a range of 92."}, "notes": ["The isomer shift is against NpAl₂, from the density at the nucleus by a straight line that is fitted to the measured shifts of 6 sites. So few sites, of which only one is in a metal, make the known error itself unsure. The one of Np(VI) was missed by 16 mm/s when it was left out of the fit. We haven't compared this nucleus's calculated couplings with measured ones.", "Spin–orbit coupling is left out, which can move the gradients at and beside Np. In our tests it moved some heavy elements' by next to nothing, and Bi's in Bi₂Se₃ by over half.", "The remaining notes are on the crystal's structure and ground state.", "In our tests on oxides, the gap in r²SCAN with a U missed measured ones by 0.5 eV on average, and was about as often too wide as too narrow."], "caution": "Some of these results are doubtful; see the notes after them.", "values": {"sites": {"Np": {"isomer_shift_mm_per_s": -82, "quadrupole_coupling_mm_per_s": null}}}, "structure": {"cell": {"a": 6.999, "b": 6.469, "c": 6.538, "beta": 97.32}, "sites": [["Cu", "2a", 0, 0, 0], ["Sc", "4i", 0.466, 0, 0.2271], ["Np", "2c", 0, 0, 0.5], ["O", "4g", 0, 0.2909, 0], ["O", "4h", 0, 0.3051, 0.5], ["O", "4i", 0.1724, 0, 0.2362], ["O", "4i", 0.2139, 0, 0.6988]], "relaxed_in": "r²SCAN+U (U = 3 eV on Cu)", "starting_structure": "a calculated one from the Alexandria database"}, "ground_state": {"method": "r²SCAN+U", "program": "dft", "energy_above_hull_meV_per_atom": 119, "magnetic_order": "none"}, "notes_on_the_results": {"notes": ["The parameters are for atoms at rest. They are calculated with harder PAW data than usual. Velocities are for the γ ray of 59.54 keV. They are calculated without the U, on the structure that r²SCAN+U gave. The coupling is eQVzz, for the ground level's tabulated quadrupole moment Q of +3886 mb (Stone, IAEA, INDC(NDS)-0833, 2021).", "At Np the calculation gives a quadrupole coupling eQVzz of +172.11 mm/s, from Vzz = +88.0 towards a neighbouring O and η = 0.30, with Vzz in 10²¹ V/m².", "No quadrupole coupling is given as a value, since the f shell may be partly filled, and this calculation can't be relied on for which of its orbitals are filled."]}, "run_times": {"this_property": ["r²SCAN single point, 2 runs (12 atoms): 15 s (64 k-points) and 37 s (252 k-points) on 4 vCPUs (Intel Xeon).", "r²SCAN single point with electric field gradients (12 atoms, 252 k-points, 800 eV cutoff): 86 s on 4 vCPUs (Intel Xeon).", "Together these used 9.2 vCPU-minutes."]}}